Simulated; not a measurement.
{"material": "amorphous SiO₂/largely crystalline HfO₂ with an oxide layer of 75% La and 25% Ga", "family": "dipole layers between amorphous silica and largely crystalline hafnia", "design": {"dopant": "La", "codopant": "Ga", "share": 25}, "added_cations_1e14_per_cm2": {"Ga": 1.81, "La": 5.44}, "method": "Learned potentials made this structure. NEP89 quenched the two films, and PET-MAD relaxed them, and then, with every mass set to 25 u, melted the middle of the stack at 5000 K, held it at 3200 K for 4.5 ps, cooled it to 1400 K in 9 ps and then to 100 K, and relaxed it. r²SCAN at 500 eV (PAW, Γ point, dipole correction) then relaxed it for up to 12 steps, towards 0.12 eV/Å. Atoms tagged 0 stayed where the potentials put them, and those tagged 2 moved as one body. The undoped stacks' and crystalline oxides' values were calculated beforehand in the DFT code, with the same PAW files. A threshold shift is the vacuum step of a blank, which is the same stack with a layer of HfO₂, less this stack's.", "check_against_measurements": "This method missed its check: for six elements, differences between mean shifts were 0.32 V off, where 0.25 was allowed and predicting no change gives 0.44. That supports a large change's direction, and not its size. The other quantities are unchecked. No measured shift was compared for Ga.", "limits": "There is no silicon channel, gate metal or fixed charge, and the layer was put at the interface by hand. The potentials have no explicit long-range electrostatics. PET-MAD's energies favour large dipoles more than r²SCAN's do, so it probably exaggerates differences between layers. The slab's free faces can set its gap. The melt's height is fixed by an assumed volume for each oxide, which the added thickness mostly repeats.", "note": "This is one small glass. Its step scatters from glass to glass by 0.6 to 1.2 V, depending on the layer, so only the mean of many is a prediction. A state's shares are as the DFT code divides it among the atoms, and another division would give other shares.", "zero_of_the_shifts": "The blank only adds HfO₂ to HfO₂, which should shift nothing, yet its vacuum step lies 0.26 ± 0.05 V from that of the stack with no layer, for an unknown cause. So the zero of these shifts is unsure by about that much, and those from the blank were mostly more negative than the measured ones.", "threshold_shift_of_all_cells_V": {"mean": -0.557, "standard_error": 0.062, "cells": 128, "mean_from_the_stack_with_no_layer": -0.292}, "r2SCAN": {"vacuum_step_hafnia_less_silica_eV": -1.897, "slab_gap_eV": 4.241, "highest_filled_state_shares": {"O": 0.88, "Si": 0.02, "Hf": 0.0, "Ga": 0.0, "La": 0.09}, "lowest_empty_state_shares": {"O": 0.42, "Si": 0.0, "Hf": 0.55, "Ga": 0.02, "La": 0.01}, "threshold_shift_V": 0.601, "largest_force_left_eV_per_angstrom": 0.064, "dopants": {"Ga": {"effective_coordination_number": 3.48, "oxygen_bond_angstrom": 1.827, "share_of_its_oxygens_on_Si": 0.71, "share_of_its_oxygens_on_Hf": 0.29}, "La": {"effective_coordination_number": 4.36, "oxygen_bond_angstrom": 2.352, "share_of_its_oxygens_on_Si": 0.77, "share_of_its_oxygens_on_Hf": 0.27}}, "Si_O_Si_bridges": 37, "oxygens_on_one_Si": 22, "O_O_bonds": 0}, "structure_from_the_learned_potentials": {"cell_angstrom": [10.5, 10.5, 29.0], "elements": "O O Si O O O O Si O O O Si O O O Si O Si Si O O O O O O O Si O Si Si O O O Si O O Si O Si O Si O O O O Si O O Si O Si O O O O Si O O Si O O Si Si O O Si Si O Si Si O O O O Hf O O O O O O O O O Hf Hf O Hf Hf O O Hf O Hf O O O Hf O Hf Hf O O O O O O Hf Hf O O O Hf Hf O O Hf O Hf O O Hf O O O Hf O O O O Hf Hf O Hf O O O Hf O O O O Hf Hf O O O Ga O La La O Ga O O O La La O La O O La O", "tags": "10001001100001100100101100100110101011111001100111110011100001001111001122121112221222121112211211212121222122111212121122221221111222112111212111111111111111111111", "positions_angstrom": [[6.316, 8.643, 9.95], [10.329, 9.98, 5.512], [3.38, 1.358, 6.216], [6.757, 5.049, 8.409], [0.737, 9.37, 10.044], [6.169, 8.656, 5.712], [4.841, 9.188, 7.895], [5.96, 8.601, 13.384], [5.754, 5.127, 11.007], [3.032, 5.545, 5.287], [8.821, 7.913, 5.588], [7.364, 7.682, 6.256], [7.902, 3.769, 6.44], [8.546, 7.259, 10.264], [3.867, 5.167, 12.922], [0.332, 0.782, 6.331], [10.494, 8.426, 7.621], [3.97, 2.188, 9.251], [10.331, 9.633, 8.71], [9.469, 2.91, 8.437], [9.482, 4.097, 10.748], [4.723, 3.605, 9.037], [4.761, 6.56, 9.045], [4.691, 1.184, 10.308], [10.488, 4.592, 6.732], [1.016, 7.548, 5.322], [9.201, 2.646, 10.021], [3.54, 8.05, 5.95], [9.413, 3.357, 6.876], [5.403, 5.458, 12.578], [2.505, 2.49, 9.838], [0.295, 0.471, 7.934], [7.956, 1.942, 10.701], [10.304, 8.426, 5.99], [5.754, 7.021, 12.947], [1.853, 0.997, 5.895], [0.906, 9.818, 11.602], [8.818, 6.447, 14.118], [1.58, 2.193, 16.163], [8.022, 4.78, 18.051], [1.479, 2.04, 10.937], [9.912, 2.078, 6.008], [6.963, 6.157, 5.952], [8.163, 2.237, 17.562], [1.026, 4.824, 9.31], [3.625, 4.202, 6.054], [1.872, 6.428, 7.453], [9.974, 10.181, 12.273], [7.811, 8.326, 9.349], [3.75, 8.75, 10.248], [5.454, 5.072, 9.406], [0.006, 1.693, 10.424], [3.558, 1.579, 7.822], [3.666, 2.724, 5.364], [10.065, 1.991, 19.298], [4.893, 8.214, 9.237], [4.802, 10.007, 17.96], [4.324, 0.111, 5.748], [2.386, 6.914, 5.969], [5.187, 4.408, 6.421], [7.48, 7.823, 7.855], [0.539, 6.678, 16.418], [4.714, 9.126, 6.293], [2.556, 3.998, 7.277], [7.394, 9.066, 12.788], [0.492, 4.677, 10.843], [6.507, 3.245, 14.622], [1.951, 1.122, 15.028], [6.7, 4.818, 6.798], [1.29, 4.928, 7.689], [0.66, 5.87, 11.878], [8.767, 9.666, 9.196], [6.438, 5.825, 23.648], [1.188, 8.579, 21.888], [3.073, 3.406, 18.301], [1.18, 5.851, 21.696], [2.873, 7.224, 19.76], [1.897, 1.632, 17.674], [5.636, 1.915, 14.393], [4.692, 8.581, 21.876], [4.69, 0.606, 21.691], [6.438, 0.575, 23.644], [6.415, 3.961, 16.085], [2.936, 5.826, 23.642], [9.941, 9.699, 22.185], [8.186, 1.862, 23.281], [1.558, 6.925, 17.694], [8.187, 7.111, 23.278], [1.273, 0.737, 19.513], [1.223, 4.287, 18.376], [10.487, 2.651, 16.273], [4.688, 1.864, 23.275], [4.687, 3.33, 21.886], [4.713, 0.872, 19.537], [6.424, 4.71, 19.99], [9.938, 8.264, 23.713], [2.838, 9.156, 16.201], [8.272, 0.937, 19.524], [6.436, 8.266, 23.7], [4.646, 6.107, 19.607], [4.688, 7.116, 23.27], [8.094, 9.998, 18.112], [6.436, 3.016, 23.709], [6.537, 2.011, 19.636], [1.184, 3.327, 21.885], [9.935, 5.822, 23.648], [8.194, 8.576, 21.888], [9.719, 8.746, 18.345], [9.933, 4.446, 22.178], [9.934, 3.014, 23.706], [6.404, 7.268, 19.986], [9.803, 4.717, 19.974], [8.114, 6.09, 19.621], [2.934, 4.447, 22.178], [9.876, 10.04, 20.052], [2.941, 8.265, 23.699], [2.983, 8.638, 18.144], [9.941, 0.573, 23.657], [9.805, 3.721, 18.073], [3.0, 4.716, 20.043], [2.935, 3.015, 23.705], [2.941, 9.698, 22.174], [8.193, 0.6, 21.7], [4.689, 5.851, 21.693], [1.058, 9.642, 18.218], [1.186, 1.862, 23.277], [2.942, 0.574, 23.642], [4.733, 2.155, 17.849], [9.307, 0.242, 15.006], [6.391, 10.0, 20.066], [6.344, 3.484, 18.162], [6.438, 4.447, 22.18], [8.184, 3.322, 21.885], [1.185, 7.113, 23.277], [4.666, 4.714, 18.107], [6.332, 4.494, 13.549], [8.185, 5.85, 21.696], [1.251, 5.956, 19.583], [4.764, 7.487, 18.034], [3.016, 9.964, 19.887], [1.183, 0.604, 21.696], [7.935, 7.462, 17.97], [6.444, 9.699, 22.174], [6.365, 8.68, 18.537], [1.325, 6.728, 15.023], [10.105, 8.05, 16.435], [1.302, 3.448, 11.774], [8.867, 1.732, 15.865], [4.815, 9.736, 12.854], [8.016, 0.808, 12.718], [9.392, 7.524, 12.293], [2.987, 2.014, 19.834], [4.168, 10.207, 11.206], [9.981, 7.204, 19.583], [2.52, 3.517, 16.094], [2.014, 0.621, 11.633], [4.463, 0.16, 15.526], [0.854, 9.498, 14.84], [5.88, 8.787, 14.999], [1.933, 4.912, 13.813], [8.077, 2.721, 14.48], [1.44, 8.721, 12.634], [7.692, 6.181, 15.808], [10.052, 5.42, 16.681]]}, "structure_after_r2SCAN": {"cell_angstrom": [10.5, 10.5, 29.0], "elements": "O O Si O O O O Si O O O Si O O O Si O Si Si O O O O O O O Si O Si Si O O O Si O O Si O Si O Si O O O O Si O O Si O Si O O O O Si O O Si O O Si Si O O Si Si O Si Si O O O O Hf O O O O O O O O O Hf Hf O Hf Hf O O Hf O Hf O O O Hf O Hf Hf O O O O O O Hf Hf O O O Hf Hf O O Hf O Hf O O Hf O O O Hf O O O O Hf Hf O Hf O O O Hf O O O O Hf Hf O O O Ga O La La O Ga O O O La La O La O O La O", "tags": "10001001100001100100101100100110101011111001100111110011100001001111001122121112221222121112211211212121222122111212121122221221111222112111212111111111111111111111", "positions_angstrom": [[6.307, 8.598, 9.942], [10.329, 9.98, 5.512], [3.38, 1.358, 6.216], [6.757, 5.049, 8.409], [0.764, 9.391, 10.015], [6.169, 8.656, 5.712], [4.841, 9.188, 7.895], [5.953, 8.745, 13.295], [5.757, 5.267, 10.902], [3.032, 5.545, 5.287], [8.821, 7.913, 5.588], [7.364, 7.682, 6.256], [7.902, 3.769, 6.44], [8.565, 7.246, 10.236], [3.824, 5.373, 12.732], [0.332, 0.782, 6.331], [10.494, 8.426, 7.621], [3.94, 2.214, 9.238], [10.331, 9.633, 8.71], [9.469, 2.91, 8.437], [9.432, 4.136, 10.733], [4.723, 3.605, 9.037], [4.717, 6.571, 8.932], [4.649, 1.209, 10.292], [10.488, 4.592, 6.732], [1.016, 7.548, 5.322], [9.168, 2.691, 9.999], [3.54, 8.05, 5.95], [9.413, 3.357, 6.876], [5.359, 5.643, 12.422], [2.47, 2.556, 9.797], [0.295, 0.471, 7.934], [7.888, 1.996, 10.598], [10.304, 8.426, 5.99], [5.728, 7.177, 12.871], [1.853, 0.997, 5.895], [0.964, 9.873, 11.546], [8.613, 6.609, 13.98], [1.441, 2.493, 15.869], [7.795, 5.125, 17.741], [1.457, 2.12, 10.911], [9.912, 2.078, 6.008], [6.963, 6.157, 5.952], [8.009, 2.566, 17.301], [0.996, 4.838, 9.29], [3.625, 4.202, 6.054], [1.872, 6.428, 7.453], [10.049, 10.217, 12.273], [7.809, 8.314, 9.344], [3.747, 8.733, 10.24], [5.419, 5.101, 9.334], [-0.035, 1.747, 10.463], [3.558, 1.579, 7.822], [3.666, 2.724, 5.364], [9.902, 2.347, 18.99], [4.882, 8.205, 9.216], [4.597, 10.357, 17.625], [4.324, 0.111, 5.748], [2.386, 6.914, 5.969], [5.187, 4.408, 6.421], [7.48, 7.823, 7.855], [0.296, 6.982, 16.109], [4.714, 9.126, 6.293], [2.556, 3.998, 7.277], [7.37, 9.216, 12.681], [0.434, 4.724, 10.802], [6.418, 3.432, 14.392], [1.838, 1.429, 14.744], [6.7, 4.818, 6.798], [1.29, 4.928, 7.689], [0.596, 5.955, 11.786], [8.771, 9.66, 9.212], [6.241, 6.218, 23.3], [0.991, 8.972, 21.54], [2.89, 3.758, 18.002], [0.983, 6.244, 21.349], [2.671, 7.587, 19.428], [1.756, 1.945, 17.372], [5.545, 2.109, 14.138], [4.495, 8.974, 21.528], [4.494, 0.998, 21.343], [6.242, 0.968, 23.296], [6.231, 4.165, 15.829], [2.739, 6.219, 23.294], [9.744, 10.092, 21.838], [7.99, 2.255, 22.933], [1.362, 7.258, 17.353], [7.99, 7.504, 22.93], [1.078, 1.095, 19.173], [1.04, 4.616, 18.074], [10.357, 2.969, 15.979], [4.491, 2.256, 22.927], [4.49, 3.722, 21.538], [4.514, 1.224, 19.203], [6.214, 5.087, 19.672], [9.741, 8.656, 23.365], [2.723, 9.416, 15.879], [8.095, 1.3, 19.187], [6.239, 8.659, 23.352], [4.458, 6.472, 19.262], [4.491, 7.508, 22.922], [7.902, 10.361, 17.779], [6.239, 3.409, 23.362], [6.35, 2.361, 19.335], [0.987, 3.719, 21.537], [9.738, 6.214, 23.3], [7.997, 8.968, 21.54], [9.516, 9.103, 17.998], [9.736, 4.838, 21.83], [9.738, 3.407, 23.358], [6.212, 7.644, 19.643], [9.607, 5.091, 19.632], [7.918, 6.46, 19.27], [2.738, 4.84, 21.83], [9.686, 10.397, 19.707], [2.744, 8.658, 23.351], [2.784, 8.975, 17.833], [9.744, 0.966, 23.309], [9.612, 4.091, 17.749], [2.815, 5.093, 19.708], [2.738, 3.408, 23.357], [2.744, 10.091, 21.826], [7.997, 0.993, 21.352], [4.492, 6.244, 21.345], [0.862, 9.997, 17.846], [0.989, 2.255, 22.929], [2.746, 0.967, 23.294], [4.538, 2.504, 17.561], [9.189, 0.476, 14.863], [6.189, 10.356, 19.718], [6.148, 3.819, 17.878], [6.241, 4.84, 21.832], [7.988, 3.715, 21.538], [0.988, 7.506, 22.929], [4.48, 5.071, 17.772], [6.285, 4.696, 13.371], [7.988, 6.243, 21.348], [1.051, 6.314, 19.23], [4.567, 7.834, 17.703], [2.816, 10.323, 19.554], [0.986, 0.997, 21.348], [7.741, 7.817, 17.639], [6.248, 10.091, 21.827], [6.169, 9.04, 18.182], [1.058, 7.002, 14.705], [9.901, 8.367, 16.123], [1.27, 3.53, 11.743], [8.763, 1.998, 15.66], [4.779, 9.841, 12.806], [8.031, 0.933, 12.604], [9.409, 7.626, 12.236], [2.789, 2.379, 19.537], [4.092, 10.235, 11.146], [9.788, 7.572, 19.239], [2.368, 3.832, 15.814], [2.028, 0.699, 11.57], [4.342, 0.38, 15.199], [0.745, 9.763, 14.621], [5.91, 8.88, 14.922], [1.911, 5.149, 13.68], [7.976, 2.918, 14.258], [1.583, 8.818, 12.554], [7.278, 6.521, 15.504], [9.848, 5.733, 16.449]]}, "run_times": ["melt and quench of 2 cells with the learned potential PET-MAD, 64 runs (164 atoms): 2,234 to 7,259 s each on 4 vCPUs (AMD EPYC, Intel Xeon).", "r²SCAN relaxation, 128 runs (164 atoms): 120 to 1,363 s each on 16 vCPUs (AMD EPYC, Intel Xeon).", "HSE06 single point, 4 runs (164 atoms): 431 to 812 s each on 16 vCPUs (AMD EPYC, Intel Xeon)."]}